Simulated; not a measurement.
{"series": "Ions by the loss of OMe from TiClₙ(OMe)2, in the gas", "what_changes": "the number of Cl ligands, n", "about": "These values are gathered from the members' own records, and the series may have further members that aren't given here. A pair of members is compared in the methods that have both. The methods disagree on it if two put it in opposite orders, each by more than any stated margin, and it's otherwise too close to tell if one is within that margin. Signs are counted likewise. A percentage is null where the mean size is within the margin. Agreement between methods doesn't show that they're right.", "quantities": [{"quantity": "the threshold at 0 K of dissociative attachment, with the electron on what is lost, in eV", "methods_and_checks": ["A threshold is the least energy that an electron has to bring for the parts at rest, with no barrier or resonance calculated, and a negative one means that the step gives out energy. Single points in PySCF, in a triple-zeta basis with diffuse functions (quadruple zeta for CCSD(T)), on ωB97X-D3(BJ) structures, with a shared spin–orbit shift and, unless the value is vertical, zero-point energy. A member may never have been made. Each ion has the lowest form that any start reached. Other isomers weren't searched for, and may lie lower. Thresholds of attachment aren't checked against measurements."], "members": [{"member": "e⁻ + Ti(OMe)2 → Ti(OMe) + OCH3⁻", "note": "The methods disagree on the spin of Ti(OMe): the doublet is lower in ωB97M-V, by up to 0.06 eV. The relaxed Ti(OMe) is taken as the quartet in every method.", "ωB97M-V": 3.41, "PBE0-D3(BJ)": 3.39, "r²SCAN-D4": 3.45, "B2GP-PLYP-D3(BJ)": 3.63, "CCSD(T)": 3.73}, {"member": "e⁻ + TiCl(OMe)2 → TiCl(OMe) + OCH3⁻", "ωB97M-V": 3.04, "PBE0-D3(BJ)": 3.05, "r²SCAN-D4": 3.17, "B2GP-PLYP-D3(BJ)": 3.15, "CCSD(T)": 3.28}, {"member": "e⁻ + TiCl2(OMe)2 → TiCl2(OMe) + OCH3⁻", "note": "ωB97M-V is 0.38 eV from CCSD(T) for this value, so the main value is unsure.", "ωB97M-V": 2.32, "PBE0-D3(BJ)": 2.45, "r²SCAN-D4": 2.72, "B2GP-PLYP-D3(BJ)": 2.69, "CCSD(T)": 2.7}], "agreement": {"margin": 0.05, "all methods": {"on_each_member's_sign": {"agree": 3, "disagree": 0}, "on_each_pair's_order": {"agree": 3, "disagree": 0}}, "PBE0-D3(BJ) against ωB97M-V": {"on_each_member's_sign": {"agree": 3, "disagree": 0}, "on_each_pair's_order": {"agree": 3, "disagree": 0}, "mean_difference": 0.04, "mean_absolute_difference_as_percent_of_the_mean_size": 1.8, "mean_absolute_difference_in_changes_between_members_as_percent_of_their_mean_size": 13.8}, "r²SCAN-D4 against ωB97M-V": {"on_each_member's_sign": {"agree": 3, "disagree": 0}, "on_each_pair's_order": {"agree": 3, "disagree": 0}, "mean_difference": 0.19, "mean_absolute_difference_as_percent_of_the_mean_size": 6.5, "mean_absolute_difference_in_changes_between_members_as_percent_of_their_mean_size": 33.0}, "B2GP-PLYP-D3(BJ) against ωB97M-V": {"on_each_member's_sign": {"agree": 3, "disagree": 0}, "on_each_pair's_order": {"agree": 3, "disagree": 0}, "mean_difference": 0.233, "mean_absolute_difference_as_percent_of_the_mean_size": 8.0, "mean_absolute_difference_in_changes_between_members_as_percent_of_their_mean_size": 23.9}, "CCSD(T) against ωB97M-V": {"on_each_member's_sign": {"agree": 3, "disagree": 0}, "on_each_pair's_order": {"agree": 3, "disagree": 0}, "mean_difference": 0.313, "mean_absolute_difference_as_percent_of_the_mean_size": 10.7, "mean_absolute_difference_in_changes_between_members_as_percent_of_their_mean_size": 12.8}}}, {"quantity": "the threshold at 0 K of dissociative ionisation, in eV", "methods_and_checks": ["A threshold is the least energy that an electron has to bring for the parts at rest, with no barrier or resonance calculated, and a negative one means that the step gives out energy. Single points in PySCF, in a triple-zeta basis with diffuse functions (quadruple zeta for CCSD(T)), on ωB97X-D3(BJ) structures, with a shared spin–orbit shift and, unless the value is vertical, zero-point energy. A member may never have been made. Each ion has the lowest form that any start reached. Other isomers weren't searched for, and may lie lower. The check that follows covers only the members that are marked as within it. On 16 measured thresholds of dissociative ionisation (of halomethanes, three hydrides and three carbonyls), ωB97M-V is off by a mean of 0.25 eV (2.1%), which passes the limit of 3% that was set beforehand, as do its trends."], "members": [{"member": "e⁻ + Ti(OMe)2 → Ti(OMe)⁺ + OCH3 + 2 e⁻", "ωB97M-V": 10.92, "PBE0-D3(BJ)": 10.87, "r²SCAN-D4": 10.87, "B2GP-PLYP-D3(BJ)": 11.1, "CCSD(T)": 11.27}, {"member": "e⁻ + TiCl(OMe)2 → TiCl(OMe)⁺ + OCH3 + 2 e⁻", "note": "ωB97M-V is 0.35 eV from CCSD(T) for this value, so the main value is unsure.", "ωB97M-V": 11.65, "PBE0-D3(BJ)": 11.56, "r²SCAN-D4": 11.62, "B2GP-PLYP-D3(BJ)": 11.76, "CCSD(T)": 12.0}], "agreement": {"margin": 0.05, "all methods": {"on_each_member's_sign": {"agree": 2, "disagree": 0}, "on_each_pair's_order": {"agree": 1, "disagree": 0}}, "PBE0-D3(BJ) against ωB97M-V": {"on_each_member's_sign": {"agree": 2, "disagree": 0}, "on_each_pair's_order": {"agree": 1, "disagree": 0}, "mean_difference": -0.07, "mean_absolute_difference_as_percent_of_the_mean_size": 0.6, "mean_absolute_difference_in_changes_between_members_as_percent_of_their_mean_size": 5.5}, "r²SCAN-D4 against ωB97M-V": {"on_each_member's_sign": {"agree": 2, "disagree": 0}, "on_each_pair's_order": {"agree": 1, "disagree": 0}, "mean_difference": -0.04, "mean_absolute_difference_as_percent_of_the_mean_size": 0.4, "mean_absolute_difference_in_changes_between_members_as_percent_of_their_mean_size": 2.7}, "B2GP-PLYP-D3(BJ) against ωB97M-V": {"on_each_member's_sign": {"agree": 2, "disagree": 0}, "on_each_pair's_order": {"agree": 1, "disagree": 0}, "mean_difference": 0.145, "mean_absolute_difference_as_percent_of_the_mean_size": 1.3, "mean_absolute_difference_in_changes_between_members_as_percent_of_their_mean_size": 9.6}, "CCSD(T) against ωB97M-V": {"on_each_member's_sign": {"agree": 2, "disagree": 0}, "on_each_pair's_order": {"agree": 1, "disagree": 0}, "mean_difference": 0.35, "mean_absolute_difference_as_percent_of_the_mean_size": 3.1, "mean_absolute_difference_in_changes_between_members_as_percent_of_their_mean_size": 0.0}}}, {"quantity": "the threshold at 0 K of dissociative attachment, with the electron on what remains, in eV", "methods_and_checks": ["A threshold is the least energy that an electron has to bring for the parts at rest, with no barrier or resonance calculated, and a negative one means that the step gives out energy. Single points in PySCF, in a triple-zeta basis with diffuse functions (quadruple zeta for CCSD(T)), on ωB97X-D3(BJ) structures, with a shared spin–orbit shift and, unless the value is vertical, zero-point energy. A member may never have been made. Each ion has the lowest form that any start reached. Other isomers weren't searched for, and may lie lower. Thresholds of attachment aren't checked against measurements."], "members": [{"member": "e⁻ + Ti(OMe)2 → Ti(OMe)⁻ + OCH3", "ωB97M-V": 4.1, "PBE0-D3(BJ)": 4.16, "r²SCAN-D4": 4.27, "B2GP-PLYP-D3(BJ)": 4.42, "CCSD(T)": 4.39}, {"member": "e⁻ + TiCl(OMe)2 → TiCl(OMe)⁻ + OCH3", "note": "ωB97M-V is 0.35 eV from CCSD(T) for this value, so the main value is unsure. In the reference determinant of B2GP-PLYP-D3(BJ), TiCl(OMe)⁻ is a mixture of spins (⟨S²⟩ is 0.99, against 0.75 for a pure doublet), which makes B2GP-PLYP-D3(BJ) less sure.", "ωB97M-V": 3.55, "PBE0-D3(BJ)": 3.73, "r²SCAN-D4": 3.86, "B2GP-PLYP-D3(BJ)": 3.9, "CCSD(T)": 3.9}], "agreement": {"margin": 0.05, "all methods": {"on_each_member's_sign": {"agree": 2, "disagree": 0}, "on_each_pair's_order": {"agree": 1, "disagree": 0}}, "PBE0-D3(BJ) against ωB97M-V": {"on_each_member's_sign": {"agree": 2, "disagree": 0}, "on_each_pair's_order": {"agree": 1, "disagree": 0}, "mean_difference": 0.12, "mean_absolute_difference_as_percent_of_the_mean_size": 3.1, "mean_absolute_difference_in_changes_between_members_as_percent_of_their_mean_size": 21.8}, "r²SCAN-D4 against ωB97M-V": {"on_each_member's_sign": {"agree": 2, "disagree": 0}, "on_each_pair's_order": {"agree": 1, "disagree": 0}, "mean_difference": 0.24, "mean_absolute_difference_as_percent_of_the_mean_size": 6.3, "mean_absolute_difference_in_changes_between_members_as_percent_of_their_mean_size": 25.5}, "B2GP-PLYP-D3(BJ) against ωB97M-V": {"on_each_member's_sign": {"agree": 2, "disagree": 0}, "on_each_pair's_order": {"agree": 1, "disagree": 0}, "mean_difference": 0.335, "mean_absolute_difference_as_percent_of_the_mean_size": 8.8, "mean_absolute_difference_in_changes_between_members_as_percent_of_their_mean_size": 5.5}, "CCSD(T) against ωB97M-V": {"on_each_member's_sign": {"agree": 2, "disagree": 0}, "on_each_pair's_order": {"agree": 1, "disagree": 0}, "mean_difference": 0.32, "mean_absolute_difference_as_percent_of_the_mean_size": 8.4, "mean_absolute_difference_in_changes_between_members_as_percent_of_their_mean_size": 10.9}}}]}